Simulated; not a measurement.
{"formula": "Cu2CdGeTe4", "space_group": "I-42m", "property": "band gap under pressure", "method": {"name": "r²SCAN+rVV10, from cells of slightly less and more volume with the shape and atoms relaxed, at 0 K", "program": "dft", "known_error": "In our tests of r²SCAN on nine mostly stiff crystals without moments, the gap's dE/d ln V was on average 1.0 eV from the measured one and its dE/dP 7 meV per GPa, though a soft crystal's error per GPa can be many times that."}, "notes": ["The remaining notes are on the crystal's structure and ground state.", "r²SCAN+rVV10 puts Cu's and Ag's filled d levels too high, so such a compound's gap is typically 0.6 to 1.1 eV too narrow, and can close.", "With spin–orbit coupling a gap in r²SCAN+rVV10 is usually too narrow, so it needn't be nearer the real one than the gap without."], "caution": "Some of these results are doubtful; see the notes after them.", "structure": {"cell": {"a": 6.151, "c": 11.918}, "sites": [["Cu", "4d", 0, 0.5, 0.25], ["Cd", "2a", 0, 0, 0], ["Ge", "2b", 0, 0, 0.5], ["Te", "8i", 0.2359, 0.2359, 0.3622]], "relaxed_in": "r²SCAN+rVV10", "starting_structure": "a calculated one from the Materials Project"}, "values": {"gap_slope_with_pressure_meV_per_GPa": 26.0, "gap_slope_with_log_volume_eV": -1.41, "least_direct_gap_slope_with_log_volume_eV": -3.21, "hydrostatic_bulk_modulus_GPa": 54.4}, "ground_state": {"method": "r²SCAN+rVV10", "program": "dft", "energy_above_hull_meV_per_atom": 13, "band_gap_eV": 0.16, "band_gap_with_spin_orbit_eV": 0.0, "magnetic_order": "none"}, "notes_on_the_results": {"notes": ["With 1% less and more volume (steps of 0.01 in ln V), and the shape and atoms relaxed, the pressure changes by +0.56 and −0.53 GPa, which is a bulk modulus of 54.4 GPa. Each 1% of volume changes a by 0.32% and c by 0.35%.", "The r²SCAN+rVV10 gap changes by +14 meV when squeezed and by −15 meV when stretched, so dE/d ln V is −1.41 eV and dE/dP is 26.0 meV per GPa.", "The least direct gap changes by +32 meV when squeezed and by −32 meV when stretched, so its dE/d ln V is −3.21 eV and its dE/dP is 58.9 meV per GPa.", "Spin–orbit coupling closes the gap in r²SCAN+rVV10, so these values, which leave it out, may be far off."]}, "run_times": {"this_property": ["r²SCAN+rVV10 relaxation in a fixed cell, 5 runs (8 atoms, 200 k-points): from 11 s (1 step) to 91 s (3 steps) on 16 vCPUs (AMD EPYC), summing to 2.6 min.", "r²SCAN+rVV10 single point with band energies, 3 runs (8 atoms, 5×5×5 k-mesh, bands at 70 k-points): 59 to 64 s each on 4 vCPUs (Intel Xeon), summing to 3.1 min.", "Together these used 54 vCPU-minutes."]}}